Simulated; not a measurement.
{"formula": "Sc7BCl12", "space_group": "R3", "property": "surface energy and band edges", "of": {"face": "(2 1 -3 1)", "terminations": ["Cl, with Cl at 0.22 Å, Cl at 0.54 Å, Sc at 0.66 Å, Cl at 0.82 Å, Sc at 1.08 Å and Cl at 2.42 Å beneath it as cut", "Cl, with Cl at 0.21 Å, ScCl at 0.61 Å, Cl at 0.85 Å and Cl at 2.29 Å beneath it as cut"]}, "method": {"name": "r²SCAN on a slab", "program": "dft"}, "notes": ["The cut isn't flat, but goes round some atoms.", "The cut breaks 7.9 Sc–Cl (2.59 to 2.77 Å) bonds per nm², for the two new faces together.", "The slab's two sides differ, so its energy and stress are their means, and any pair of numbers is in the order of the terminations.", "The slab is bare and stoichiometric. A learned potential (PET-OMat) chose its cut.", "The remaining notes are on the crystal's structure and ground state.", "r²SCAN can choose the wrong magnetic order, or give one to a crystal that really has none."], "caution": "Some of these results are doubtful; see the notes after them.", "values": {"mean_surface_energy_J_per_m2": null, "ionisation_energy_eV": null, "electron_affinity_eV": null}, "structure": {"cell": {"a": 13.091, "c": 8.915}, "sites": [["Sc", "3a", 0, 0, 0], ["Sc", "9b", 0.0445, 0.164, 0.3705], ["Sc", "9b", 0.1608, 0.1173, 0.6695], ["B", "3a", 0, 0, 0.5155], ["Cl", "9b", 0.0243, 0.5869, 0.1785], ["Cl", "9b", 0.0512, 0.1839, 0.8521], ["Cl", "9b", 0.1063, 0.3575, 0.1896], ["Cl", "9b", 0.1734, 0.1251, 0.1809]], "relaxed_in": "r²SCAN", "starting_structure": "a measured one from the Crystallography Open Database", "slab": {"atoms": 200, "thickness_A": 19.3, "surface_cell": {"a": 14.09, "b": 16.24, "gamma": 86.6}}}, "ground_state": {"method": "r²SCAN", "program": "dft", "energy_above_hull_meV_per_atom": 0, "magnetic_order": "antiferromagnetic"}, "notes_on_the_results": {"notes": ["Those differ slightly, which adds to the error of any difference between the runs, and can by itself fail a check.", "As cut, the slab has an electric field inside, from a polar cut or from charge that passes between its sides, and it wasn't relaxed. Another termination of this face needn't have one. Such a field tilts a slab's levels, and makes its energy depend on its thickness. So its figures are unreliable, and none is given as a value.", "The remaining notes are on the crystal's structure and ground state.", "The crystal's relaxation began in space group R-3 with 20 atoms in the primitive cell, and didn't keep that symmetry.", "Without a U, the gap in r²SCAN of a compound with moments on an open d shell can be several times too narrow."], "on_the_method": {"known_error": "None applies, since it gives no value."}}, "run_times": {"this_property": ["The learned potential PET-OMat, first guess at the structure, which DFT may not use (40 atoms): 17 s on 4 vCPUs (AMD EPYC).", "The learned potential PET-OMat, screening and relaxations of candidate slabs, 6 runs: from 13 s (at most 96 atoms) to 4.5 min (at most 200 atoms, 9 faces) on 16 vCPUs, summing to 11 min.", "r²SCAN single point, 10 runs (spin-polarised): from 1.8 min (120 atoms, 4 k-points, cell with vacuum) to 16 min (40 atoms, 272 k-points) on 16 vCPUs, summing to 44 min.", "r²SCAN single point, 2 runs (spin-polarised): 4 s (40 atoms, 36 k-points) and 6 s (80 atoms, 6 k-points, cell with vacuum) on one H100 GPU.", "r²SCAN single point, 4 runs (200 atoms, spin-polarised, cell with vacuum): from 6.0 min (6 k-points) to 39 min (16 k-points) on 32 vCPUs (Intel Xeon), summing to 91 min.", "r²SCAN single point (40 atoms, 54 k-points, spin-polarised): 4.9 min on 4 vCPUs (Intel Xeon Platinum 8488C).", "r²SCAN relaxation in a fixed cell, 4 runs (spin-polarised, cell with vacuum): from 2.9 min (80 atoms, 6 k-points, 4 steps) to 10 min (120 atoms, 6 k-points, 4 steps) on 16 vCPUs (Intel Xeon), summing to 25 min.", "r²SCAN relaxation in a fixed cell, 3 runs (200 atoms, spin-polarised, cell with vacuum, 5 steps): from 11 min (4 k-points) to 24 min (9 k-points) on 32 vCPUs (Intel Xeon), summing to 47 min.", "r²SCAN single point with band energies, 2 runs (spin-polarised): 30 s (40 atoms, 3×3×3 k-mesh, bands at 1 k-point) and 11 min (120 atoms, 6 k-points, bands at 14 k-points, cell with vacuum) on 16 vCPUs (Intel Xeon).", "r²SCAN single point with band energies, 2 runs (200 atoms, bands at 14 k-points, spin-polarised, cell with vacuum): 29 min (6 k-points) and 31 min (16 k-points) on 32 vCPUs (Intel Xeon).", "HSE06 single point (40 atoms, 2×2×2 k-mesh, spin-polarised): 45 s on 32 vCPUs (AMD EPYC).", "HSE06 single point, 2 runs (spin-polarised, cell with vacuum): 28 min (80 atoms, 4 k-points) and 32 min (120 atoms, 2 k-points) on 16 vCPUs (Intel Xeon).", "r²SCAN single point (200 atoms, 4 k-points, spin-polarised, cell with vacuum): 61 min on 32 vCPUs (Intel Xeon).", "HSE06 single point, out of memory (120 atoms, 4 k-points, spin-polarised, cell with vacuum): 39 s on 16 vCPUs (Intel Xeon).", "Together these used 179 vCPU-hours and 10 s of an H100.", "These runs were for 4 cuts of its faces together."]}}